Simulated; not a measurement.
{"formula": "PmLuSe3", "space_group": "Cmcm", "property": "band gap", "method": {"name": "HSE06, without phonons or spin–orbit coupling", "program": "our DFT code", "known_error": "In our tests on six semiconductors with 4f electrons in the core, HSE06's gap was narrower than the measured one, mostly an edge of absorption, by 0.35 eV on average and by up to 0.6."}, "notes": ["HSE06's band edges were sought on its k-mesh, at points where the ground state's bands lie at or near their edges, and where its own levels pointed to a narrower gap. So a place that symmetry doesn't fix is usually taken from those bands, and is only rough.", "Real 4f levels can lie within the gap, and absorb light below it.", "Coordinates of k are in the reciprocal axes of the conventional cell.", "The remaining notes are on the crystal's structure and ground state.", "Pm is calculated as trivalent, with its 4f electrons held in the core, so their moment and levels are left out. Its PAW file is pslibrary's, regenerated with an added f projector that was set by agreement with VASP."], "caution": "The crystal's structure or ground state is in some doubt; see the notes after the results.", "values": {"band_gap_eV": 1.08, "gap_type": "indirect", "valence_top_at": "Γ", "conduction_bottom_at": "zone-boundary point k = (0, 1, 0)", "least_direct_gap_eV": 1.56, "least_direct_gap_at": "near k = (0, 0.67, 0)"}, "structure": {"cell": {"a": 3.978, "b": 12.975, "c": 9.867}, "sites": [["Pm", "4c", 0, 0.2515, 0.25], ["Lu", "4a", 0, 0, 0], ["Se", "4c", 0, 0.9131, 0.25], ["Se", "8f", 0, 0.3562, 0.5632]], "relaxed_in": "r²SCAN+rVV10", "starting_structure": "a guess, made by putting other elements into another crystal's structure, and relaxing or resizing it with learned potentials"}, "ground_state": {"method": "r²SCAN+rVV10", "program": "our DFT code", "energy_above_hull_meV_per_atom": 0, "band_gap_eV": 0.7, "magnetic_order_without_4f_moments": "none"}, "notes_on_the_results": {"notes": ["The remaining notes are on the crystal's structure and ground state.", "Learned potentials relaxed some other structures of this formula and put them higher, and DFT didn't calculate them, so one may still be lower."]}, "run_times": {"this_property": ["Our DFT code, HSE06 single point with band energies (10 atoms, 81 k-points, bands at 3 k-points): 3.5 min on 16 vCPUs (Intel Xeon)."]}}